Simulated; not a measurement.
{"formula": "CeHCl2", "space_group": "P6_3/mmc", "property": "electric field gradients and quadrupole couplings", "method": {"name": "r²SCAN+rVV10", "program": "dft", "known_error": "In our tests on 74 crystals, none a known magnet or with a U, 83 quadrupole couplings lay typically 10% from the measured ones, but small ones can be far off, and in four salts with nearly degenerate d orbitals Fe's Mössbauer splittings were mostly 1.6 to 3 times too large."}, "notes": ["The gradients are for atoms at rest. Vzz is the tensor's principal value of largest size. A coupling is the size of eQVzz/h, for the isotope's tabulated quadrupole moment Q (Stone, IAEA, INDC(NDS)-0833, 2021).", "Spin–orbit coupling is left out, which can move the gradients at and beside Ce. In our tests it moved some heavy elements' by next to nothing, and Bi's in Bi₂Se₃ by over half.", "The gradients are those of the magnetic state, whose order, uneven filling of the orbitals or slight distortion can give a site a gradient or an asymmetry that the structure's symmetry forbids. Where it makes a site's atoms differ, the largest is given. An NQR line leaves out the hyperfine field of that order, which would split it.", "Our tests had no ²H.", "The remaining notes are on the crystal's structure and ground state.", "r²SCAN leaves the 4f electron of trivalent Ce at the Fermi level, which can make an insulator a metal. A partly filled 4f shell has several states in r²SCAN, and a calculation can end in one that is up to 0.1 eV per atom above the lowest.", "r²SCAN+rVV10 can choose the wrong magnetic order, or give one to a crystal that really has none."], "caution": "The crystal's structure or ground state is in some doubt; see the notes after the results.", "values": {"sites": {"Ce": {"Vzz_1e21_V_per_m2": null}, "H": {"Vzz_1e21_V_per_m2": -0.44, "asymmetry": 0.0, "isotope": "2H", "quadrupole_coupling_size_MHz": 0.03, "highest_NQR_line_MHz": 0.023}, "Cl": {"Vzz_1e21_V_per_m2": -0.25, "asymmetry": 0.09, "Vzz_axis": "at 23° to its shortest bond (to Ce)", "isotope": "35Cl", "quadrupole_coupling_size_MHz": 0.495, "highest_NQR_line_MHz": 0.248}}}, "structure": {"cell": {"a": 3.968, "c": 12.852}, "sites": [["Ce", "2b", 0, 0, 0.25], ["H", "2c", "1/3", "2/3", 0.25], ["Cl", "4f", "1/3", "2/3", 0.6121]], "relaxed_in": "r²SCAN+rVV10", "starting_structure": "a calculated one from the Open Quantum Materials Database"}, "ground_state": {"method": "r²SCAN+rVV10", "program": "dft", "energy_above_hull_meV_per_atom": 0, "magnetic_order": "antiferromagnetic", "kind_of_order_is_decided_in_this_method": false}, "notes_on_the_results": {"notes": ["In 10²¹ V/m², Vzz comes out as +12.0 (asymmetry 0.10) at Ce. That isn't given as a value, since the f shell may be partly filled, and this calculation can't be relied on for which of its orbitals are filled.", "Among the atoms of Cl, Vzz lies along 2 different directions.", "By Löwdin's projections, Cl's p orbital along the axis of Vzz holds 1.80 electrons, and the two across it 1.80 each on average. These counts move charge from anions to cations, so they compare only between sites with like neighbours, and to about 0.03 electron. In our tests an imbalance of under 0.2 electron followed the gradient poorly.", "The remaining notes are on the crystal's structure and ground state.", "The magnetic order is undecided, since the states that were compared may fill their orbitals differently.", "In its magnetic order, a distortion strains the crystal by up to 0.4% and shifts atoms by up to 0.01 Å, which is averaged out in the structure that is given.", "Beside the open 4f shell of trivalent Ce, the gap in r²SCAN+rVV10 usually opens at the 4f levels, and one of this size was typically a third of HSE06's in our tests."]}, "run_times": {"this_property": ["r²SCAN+rVV10 single point with electric field gradients (16 atoms, 60 k-points, spin-polarised): 38 s on 16 vCPUs (AMD EPYC).", "r²SCAN+rVV10 single point (16 atoms, 60 k-points, spin-polarised): 23 s on 16 vCPUs (AMD EPYC).", "Together these used 16 vCPU-minutes."]}}